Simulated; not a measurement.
{"formula": "NaVO3", "space_group": "C2/c", "property": "relaxed structure and ground state", "method": {"name": "r²SCAN", "program": "ABINIT 10.8.3", "in_general": "The crystal is relaxed with density functional theory in ABINIT, a plane-wave PAW code, using r²SCAN, a meta-GGA functional, with spin. DFT starts from a learned potential's guess (PET-MAD or PET-OMat) where that lies near the starting structure, and from the starting structure too where the guess goes far. A few collinear magnetic orders are tried wherever a moment survives, and the relaxation keeps the starting symmetry unless such an order lowers it. All this is at 0 K, for perfectly ordered crystals, without zero-point energy, spin–orbit coupling, a Hubbard U or long-range dispersion forces. ABINIT's PAW files are the JTH set, which was made with PBE.", "caveats": ["With this program's PAW files, the formation energies of some oxides, nitrides and fluorides lay 0.04 to 0.07 eV per atom from another program's in tests.", "It was published in Cc, but has C2/c within 0.1 Å."]}, "values": {"volume_Å3_per_atom": 14.0, "density_g_per_cm3": 2.89, "formation_energy_eV_per_atom": -2.462, "band_gap_eV": 3.55, "least_direct_gap_eV": 3.57, "magnetic_order": "none"}, "structure": {"cell": {"a": 10.655, "b": 9.467, "c": 5.893, "beta": 109.64}, "sites": [["Na", "4e", 0, 0.0881, 0.25], ["Na", "4e", 0, 0.7166, 0.25], ["V", "8f", 0.2076, 0.4105, 0.232], ["O", "8f", 0.1276, 0.0998, 0.6665], ["O", "8f", 0.143, 0.2515, 0.1738], ["O", "8f", 0.1476, 0.4974, 0.4484]], "relaxed_in": "r²SCAN", "starting_structure": "a measured one from the Crystallography Open Database", "before_relaxation": {"space_group": "Cc", "cell": {"a": 10.494, "b": 9.434, "c": 5.863, "beta": 108.8}, "sites": [["Na", "4a", 0, 0.088, 0], ["Na", "4a", 0, 0.295, 0.5], ["V", "4a", 0.2076, 0.4102, 0.9887], ["V", "4a", 0.2925, 0.0897, 0.5109], ["O", "4a", 0.127, 0.099, 0.414], ["O", "4a", 0.143, 0.252, 0.933], ["O", "4a", 0.147, 0.494, 0.213], ["O", "4a", 0.352, 0.008, 0.292], ["O", "4a", 0.356, 0.247, 0.574], ["O", "4a", 0.373, 0.399, 0.085]]}}, "measured": ["Measured at an unlisted temperature, in space group Cc: a = 10.494 Å, b = 9.434 Å, c = 5.863 Å and β = 108.80° (Ferroelectrics 9, 49, 1975; COD 1536810). The relaxed volume is 1.9% larger. The relaxed crystal is more symmetric than the measured one: its cell's shape differs by strains of up to 1.1%, and its atoms are displaced by up to 0.11 Å."], "notes_on_the_results": {"notes": ["Relaxed NaVO₃: space group C2/c, 20 atoms in the primitive cell, 14.00 Å³ per atom, 2.89 g/cm³", "The crystal began in space group Cc with 20 atoms in the primitive cell, and ended within 0.03 Å of this higher symmetry.", "Neighbours: Na1 has 6 O (2 at 2.32, 2 at 2.38 and 2 at 2.39 Å) [NaO₆ octahedron, angles 84 to 96°]. Na2 has 6 O (2 at 2.36, 2 at 2.47 and 2 at 2.63 Å). V has 4 O at 1.64 to 1.81 Å [VO₄ tetrahedron, angles 105 to 112°]. O1 has 1 V at 1.66 Å and 3 Na (1 at 2.36, 1 at 2.38 and 1 at 2.39 Å). O2 has 1 V at 1.64 Å and 2 Na at 2.32 and 2.47 Å. O3 has 2 V at 1.80 and 1.81 Å (141° apart) and 1 Na at 2.63 Å. The shortest Na–V distance is 3.19 Å, Na–Na 3.39 Å and V–V 3.40 Å.", "DFT ends in this structure both from the starting structure and from a learned potential's guess.", "Formation energy: −2.462 eV per atom, from bcc Na (space group Im-3m), bcc V (space group Im-3m) and O₂ molecules.", "Magnetism: no moments survive from a start with parallel spins.", "Band gap (r²SCAN): 3.55 eV, indirect, from Γ to a point near k = (0.65, 0, −0.19). The least direct gap is 3.57 eV, at a point near k = (0.17, 0, −0.23). Here k is in the reciprocal axes of the conventional cell."]}, "run_times": {"this_calculation": ["ABINIT, r²SCAN single point, 2 runs (20 atoms, 18 k-points, spin-polarised, light settings): 7.1 to 8.6 min each on 16 vCPUs (AMD EPYC).", "The learned potential PET-OMat, finite-difference Hessian to precondition DFT's relaxation, 3 runs (20 atoms): 12 to 13 s each on 4 vCPUs (AMD EPYC), summing to 37 s.", "ABINIT, r²SCAN relaxation, 3 runs (20 atoms): from 12 min (75 k-points, 3 steps) to 26 min (18 k-points, 7 steps) on 16 vCPUs, summing to 62 min.", "ABINIT, r²SCAN single point with band energies (20 atoms, 36 k-points, bands at 118 k-points): 7.2 min on 16 vCPUs (Intel Xeon).", "Together these used 23 vCPU-hours."]}}